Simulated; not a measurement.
{"formula": "CeHfGe2O8", "space_group": "I-4m2", "property": "electric field gradients and quadrupole couplings", "method": {"name": "r²SCAN", "program": "dft", "known_error": "In our tests on 74 crystals, 83 quadrupole couplings of various elements lay typically 10% from the measured ones, and within 25% four times in five, though small ones can be far off."}, "notes": ["The gradients are for atoms at rest. Vzz is the tensor's principal value of largest size. A coupling is the size of eQVzz/h, for the isotope's tabulated quadrupole moment Q (Stone, IAEA, INDC(NDS)-0833, 2021). A site's number counts its element's sites in the structure's order.", "Spin–orbit coupling is left out, which can move the gradients at and beside Ce and Hf. In our tests it moved some heavy elements' by next to nothing, and Bi's in Bi₂Se₃ by over half.", "The remaining notes are on the crystal's structure and ground state.", "The gap in r²SCAN is typically 20 to 30% too narrow, by our tests.", "With spin–orbit coupling a gap in r²SCAN is usually too narrow, so it needn't be nearer the real one than the gap without."], "values": {"sites": {"Ce": {"Vzz_1e21_V_per_m2": 13.9, "asymmetry": 0.0}, "Hf": {"Vzz_1e21_V_per_m2": 6.85, "asymmetry": 0.0, "isotope": "177Hf", "quadrupole_coupling_size_MHz": 558, "highest_NQR_line_MHz": 120}, "Ge1": {"Vzz_1e21_V_per_m2": -3.29, "asymmetry": 0.0, "isotope": "73Ge", "quadrupole_coupling_size_MHz": 15.6, "highest_NQR_line_MHz": 2.6}, "Ge2": {"Vzz_1e21_V_per_m2": -9.6, "asymmetry": 0.0, "isotope": "73Ge", "quadrupole_coupling_size_MHz": 45.5, "highest_NQR_line_MHz": 7.58}, "O1": {"Vzz_1e21_V_per_m2": 9.22, "asymmetry": 0.18, "Vzz_axis": "towards a neighbouring Ge", "isotope": "17O", "quadrupole_coupling_size_MHz": 5.71, "highest_NQR_line_MHz": 1.7}, "O2": {"Vzz_1e21_V_per_m2": 8.41, "asymmetry": 0.38, "Vzz_axis": "at 13° to its shortest bond (to Ge)", "isotope": "17O", "quadrupole_coupling_size_MHz": 5.2, "highest_NQR_line_MHz": 1.52}}}, "structure": {"cell": {"a": 6.88, "c": 6.357}, "sites": [["Ce", "2a", 0, 0, 0], ["Hf", "2c", 0, 0.5, 0.25], ["Ge", "2b", 0, 0, 0.5], ["Ge", "2d", 0, 0.5, 0.75], ["O", "8i", 0.1943, 0, 0.6789], ["O", "8i", 0.3214, 0, 0.0552]], "relaxed_in": "r²SCAN", "starting_structure": "a calculated one from the Alexandria database"}, "ground_state": {"method": "r²SCAN", "program": "dft", "energy_above_hull_meV_per_atom": 59, "magnetic_order": "none"}, "notes_on_the_results": {"notes": ["By Löwdin's projections, O1's p orbital along the axis of Vzz holds 1.54 electrons, and the two across it 1.74 each on average; O2's p orbital along the axis of Vzz holds 1.53 electrons, and the two across it 1.72 each on average. These counts move charge from anions to cations, so they compare only between sites with like neighbours, and to about 0.03 electron. In our tests such counts followed large changes of a gradient, but not always those of about 10%."]}, "run_times": {"this_property": ["r²SCAN single point with electric field gradients (12 atoms, 256 k-points): 9 s on 4 vCPUs (AMD EPYC).", "r²SCAN single point (12 atoms, 256 k-points): 11 s on 4 vCPUs (AMD EPYC).", "Together these used 80 vCPU-seconds."]}}